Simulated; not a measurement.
{"defect": "a dangling bond on Si, backed by two O and one Si", "passivant": "F", "place": "1.4 Å into the amorphous SiO₂ from interface 1, strained Si₀.₇₅Ge₀.₂₅(110) under SiO₂", "stack": "SiO₂ on strained Si₀.₇₅Ge₀.₂₅(110)", "series": ["one dangling bond's passivants (at H123, a dangling bond on Si, backed by two O and one Si) in a stack of SiO₂ on strained Si₀.₇₅Ge₀.₂₅(110), by the passivant", "F on the dangling bonds in a stack of SiO₂ on strained Si₀.₇₅Ge₀.₂₅(110)", "F, at the dangling bond that H123 leaves in a stack of SiO₂ on Si(110), and in stacks of the same bonding, by the channel's share of Ge"], "model": "The clean cell has 231 atoms and is 10.9 × 11.5 Å in the plane. It repeats 19 Å of Si₀.₇₅Ge₀.₂₅ and 12 Å of amorphous SiO₂, with no vacuum. In the plane the Si₀.₇₅Ge₀.₂₅ has r²SCAN's lattice constant of Si (a = 5.444 Å). The alloy has its share of Ge in each plane, at random, but its atoms that bond to the film's anions are all Si, and so are those that bear H. Its band edges are those of a 16-atom cell, which in r²SCAN lay within 0.06 eV (about 10% of the gap) of the mean of six random 64-atom ones. The film is one small, fully bonded network of about 2.3 g/cm³, which stands in for the glass. The channel's atoms with one, two and three bonds to O number 10, 1 and 0 at interface 1, and 10, 0 and 0 at interface 2. The cell has the bonds of a model of SiO₂ on Si(110). That is one of 48 networks that were annealed by switching bonds under a model of springs, with six H atoms on chosen sorts of site. The learned potential PET-MAD relaxed the lowest, and r²SCAN chose among eight for a low energy, a clean gap, a small field in the channel and a usual density. The cell was aged until 47 anneals and pushes with PET-MAD proposed nothing that r²SCAN put 0.01 eV lower. r²SCAN then relaxed its atoms and its period. A real interface has many local structures, and this is only one.", "method": "Plane-wave PAW DFT in our DFT code, with waves that fade out about a cutoff of 510 eV and end at 561, the one k-point (¼, ¼, ¼) and 0.01 eV of Gaussian smearing. The meta-GGA r²SCAN and the screened hybrid HSE06 each relaxed all the atoms, at a fixed lattice. The learned potential PET-MAD, which knows no charge, relaxed 12 starts of the bare defect and 40 with the passivant, and proposed their forms. Rough neutral single points, and then the relaxed states' orbitals, suggested which charges could be stable with the Fermi level between about -1.6 and 2.5 eV on HSE06's scale below. No charge past ±4 was tried, nor past ±2 in a cell that differs from the clean one only by an O atom or an added H. r²SCAN relaxed the likeliest forms, and any that were built by rule, with the charge +1, 0 or −1 when bare and 0 with the passivant. In each charge that the passivated one held, it also relaxed any new form among the lowest two that another learned potential found from those forms and 32 or more distortions. For the passivated defect that search had two rounds, whose starts and forms are counted together, repeats included. The second had more and other distortions, and handed up to twice as many forms to r²SCAN. HSE06 relaxed the lowest of them, and further starts. Each charge's lowest state was then solved again with a free spin and a search for lower electronic states. A charge counts only if it stays at the defect, and its periodic images are removed by this study's own solution of Komsa and Pasquarello's model for layered dielectrics. The single points are only of the charges that HSE06 holds. So small a cell can't show a shallow level. A layer's band edges are calculated apart, in the same functional on a k-mesh, and lined up by the potential at its inner atoms. They are the bulk material's, and lack a thin layer's confinement, though a monolayer's are those of the lone sheet. A crystal's have r²SCAN's shift from spin–orbit coupling, which nothing else has, and a glass's lie in the tails of its bands. No energy has vibrations or temperature.", "known_errors": "Against 10 measured activation energies of H₂'s reaction with dangling bonds and of the H's loss, with zero-point terms, HSE06 was 0.35 eV off on average (16% of their size). That missed our marks, but beat predicting no change between like cases. The others' mean misses were: HISS 0.36 eV (17%), r²SCAN 0.39 eV (18%). At the Si and Ge of a channel, its barriers counted from H₂ in the gas were on average 0.33 eV too low (21%), and its energies to free an H atom 0.48 eV too high (18%). Some of the measured barriers count from H₂ dissolved in the oxide, which could move that first error by 0.1 eV (6%) either way. Those are all in Si, SiGe, SiC or SiO₂, and no other material's, passivant's or step's energy was checked. r²SCAN's anharmonic X–H stretches were on average 2.6% from 12 measured ones, some of them on free surfaces. That failed our check, as it did no better between like cases than predicting no change. Against 10 measured levels of dangling bonds at Si and SiC under SiO₂, HSE06 was 0.58 eV off on average (28% of the gap). That failed our check, as it did no better between like cases than predicting no change. On Si its +1/0 levels were on average 0.31 eV too low (28%), and its 0/−1 levels 0.13 eV too high (12%). On SiC those of a C adatom over a second-layer C, which may not be the measured centre, were 2.01 eV too high (62%). Against 46 measured levels of main-group defects in bulk crystals, placed in the middle of such stacks' channels, HSE06 gave a value for 43, and was 0.13 eV off on average (7% of the gap). That missed our marks, but beat predicting no change between like cases. Against 24 measured levels of transition metals placed likewise, HSE06 was 0.18 eV off on average (13% of the gap). That passed our check. Against 9 measured levels in insulators, which are less surely assigned, HSE06 gave a value for 7, and was 0.54 eV off on average (8% of the insulator's calculated gap), mostly too low. That missed our marks, but beat predicting no change between like cases. Against 36 measured valence offsets at insulators, HSE06 was 0.73 eV off on average (36% of their size), mostly too low. That missed our marks, but beat predicting no change between like cases. HSE06's isotropic hyperfine couplings were a median of 22% from 9 measured ones. That missed our marks, but beat predicting no change between like cases. A 4×4 k-mesh moved r²SCAN's formation energies of seven defects by up to 0.03 eV (about 1%) in a stack on Si that is 12 Å wide, and a Si vacancy's by 0.18 eV (about 5%) in one of 11 Å. The search for forms had one round unless the method says two, and it can miss a lower one, above all in a glass. After one round, a harder search put some charge over 0.1 eV lower in r²SCAN in 18 of 70 random defects, by 0.55 eV on average (19% of those formation energies) and up to 1.3. After two, a third round did so in 8 of 50 others, by 0.47 eV on average (23% of those formation energies) and up to 1.0. A state with fewer than two unpaired electrons had our DFT code's light search for lower electronic states, and its standard one lowered none of 180 such states. In 139 defects, VASP's r²SCAN levels on the same structures differed by 0.02 eV on average (0.8% of the first layer's HSE06 gap). In 73 cases drawn at random, a wider search from another seed found a passivated form over 0.1 eV lower in r²SCAN for 21, by up to 3.44 eV (74% of its binding energy). In 69 cases, VASP's r²SCAN binding energy on the same structures differed by 0.03 eV on average (0.5%).", "notes": ["The stack was built round an H atom at this site, so a larger passivant may have less room than one that was there as the insulator grew.", "In each charge the search preferred forms in which the passivant stays as a cap on that atom. One with other bonds can be lower.", "The lone interstitial: In HSE06's charge +1 it brings the new bonds Si57–F232 and Si65–F232. In HSE06's charge −1 it brings the new bond Si65–F232.", "Bare: The defect may have further levels in its own layer's wider gap, since a charge whose orbital lies in the bands of Si₀.₇₅Ge₀.₂₅ can't be kept on it here.", "Bare: At a level outside the gap of Si₀.₇₅Ge₀.₂₅, one of the two charges would in time give its carrier to those bands. It stays at the defect here, since this thin cell's gap is wider or its own atoms hold it.", "With the passivant: No other charge was run, as no form had an orbital at the defect that could take one in that range. This cell can't show a shallow level.", "With the passivant: The defect may have further levels in its own layer's wider gap, since a charge whose orbital lies in the bands of Si₀.₇₅Ge₀.₂₅ can't be kept on it here."], "conventions": "Edges, levels and orbitals count from each functional's own valence edge of Si₀.₇₅Ge₀.₂₅, where that layer comes nearest to the bare defect, though a lone interstitial inside that layer counts from the edge at its own place. A built-in field makes that edge vary with depth, which moves any energy that changes the charge. A binding energy is what it takes to remove the passivant, and a reaction energy is negative where passivation gives energy off. An energy at an edge or at mid-gap has the Fermi level there in Si₀.₇₅Ge₀.₂₅, and each defect in its lowest held charge. Atoms keep their numbers in the clean stack, added ones follow those, and z runs across the layers. Each near atom is at its periodic image nearest the defect, so a bond may cross the cell's edge. An IAO charge is an atom's charge in our DFT code's intrinsic atomic orbitals.", "band_edges_eV": {"HSE06": {"Si₀.₇₅Ge₀.₂₅": {"valence": 0.0, "conduction": 0.9}, "amorphous SiO₂": {"valence": -3.81, "conduction": 3.66}}, "HISS": {"Si₀.₇₅Ge₀.₂₅": {"valence": 0.0, "conduction": 1.16}, "amorphous SiO₂": {"valence": -4.32, "conduction": 4.22}}, "TASK": {"Si₀.₇₅Ge₀.₂₅": {"valence": 0.0, "conduction": 0.82}, "amorphous SiO₂": {"valence": -3.56, "conduction": 4.94}}, "r²SCAN": {"Si₀.₇₅Ge₀.₂₅": {"valence": 0.0, "conduction": 0.55}, "amorphous SiO₂": {"valence": -3.21, "conduction": 3.16}}, "G₀W₀ from HSE06, in the bulk crystal, on HSE06's scale, with no like correction to the defect's levels": {"known_error": "G₀W₀'s edges aren't shown to be better than the hybrids'. It has no vertex terms or vibrations, its gap of Si is 1.41 eV, or 26% over the 1.12 measured at room temperature, and a start from r²SCAN made seven crystals' gaps 6 to 15% narrower.", "Si₀.₇₅Ge₀.₂₅": {"valence": -0.55, "conduction": 0.61}}}, "binding_energy_eV": {"against a free F atom": {"with both in charge 0": {"HSE06": 6.52, "HISS": 6.68, "r²SCAN": 6.69}, "at the valence edge": {"HSE06": 6.17, "HISS": 6.2, "r²SCAN": 6.64}, "at mid-gap": {"HSE06": 6.52, "HISS": 6.68, "r²SCAN": 6.69}, "at the conduction edge": {"HSE06": 6.52, "HISS": 6.68, "r²SCAN": 6.69}}, "against interstitial F, as found at one place 9.5 Å into the Si₀.₇₅Ge₀.₂₅": {"at the valence edge, where HSE06 gives that the charge +1": {"HSE06": 3.26, "r²SCAN": 3.72}, "at mid-gap, where HSE06 gives that the charge +1": {"HSE06": 4.05, "r²SCAN": 4.05}, "at the conduction edge, where HSE06 gives that the charge −1": {"HSE06": 3.8, "r²SCAN": 3.85}}}, "reaction_energy_at_mid-gap_eV": {"exchanging atoms with F₂ molecules": {"HSE06": -5.74, "HISS": -6.03, "r²SCAN": -5.83}, "from HF, giving off 1/2 H₂": {"HSE06": -2.84, "HISS": -2.99, "r²SCAN": -3.01}}, "effect on the gap of Si₀.₇₅Ge₀.₂₅": {"bare, it has a deep level in the gap; with the passivant, it is neutral across the gap": ["HSE06", "HISS", "r²SCAN"]}, "lowest_held_charges_as_the_Fermi_level_rises_through_that_gap": {"bare": {"HSE06": ["+1", "0"], "HISS": ["+1", "0"], "TASK": ["0"], "r²SCAN": ["+1", "0"]}, "passivated": {"HSE06": ["0"], "HISS": ["0"], "r²SCAN": ["0"]}}, "charge_transition_levels_eV": {"bare": {"+1/0": {"HSE06": 0.35, "HISS": 0.49, "TASK": -0.01, "r²SCAN": 0.05}, "0/−1": {"HSE06": 1.23, "HISS": 1.6, "TASK": 1.16, "r²SCAN": 0.96}}, "passivated": "No deep level was found."}, "agreement_of_the_functionals": {"spread_of_the_binding_energy_at_mid-gap": "0.17 eV, or 3% of HSE06's binding energy", "all_give_the_reaction_with_the_elements_one_sign": true, "all_give_one_effect_on_the_gap": true}, "bare_at_mid-gap_in_HSE06": [{"charge": "0", "net_spin_moment_mu_B": 1, "atoms": [{"atom": "Si122", "bonds_angstrom": {"O228": 1.623, "O189": 1.63, "Si113": 2.337}, "bond_angles_degrees": [111.4, 112.2, 114.5], "iao_charge": 1.03, "iao_charge_in_the_clean_stack": 1.2}], "largest_move_of_a_host_atom_angstrom": {"within 5 Å": 0.04, "beyond": 0.02}, "hirshfeld_spins": {"Si122": 0.56, "Si113": 0.13}, "hyperfine_couplings_MHz": [{"atom": "Si122", "isotope": "Si-29", "isotropic": -709.2, "principal_values": [-823.1, -655.8, -648.6]}, {"atom": "Si113", "isotope": "Si-29", "isotropic": -157.4, "principal_values": [-186.9, -146.4, -138.8]}, {"atom": "O189", "isotope": "O-17", "isotropic": -50.6, "principal_values": [-64.8, -44.1, -42.9]}, {"atom": "O228", "isotope": "O-17", "isotropic": -46.8, "principal_values": [-63.7, -39.0, -37.7]}], "localised_orbitals": [{"eV": -0.23, "spin": "up", "filling": 1.0, "share_on_the_near_atoms": 0.67, "largest_shares": {"Si122": 0.37, "Si113": 0.14}}], "included_correction_for_periodic_images_eV": 0.0}], "passivated_in_HSE06": [{"charge": "0", "net_spin_moment_mu_B": 0, "atoms": [{"atom": "F232", "bonds_angstrom": {"Si122": 1.589}, "iao_charge": -0.54}, {"atom": "Si122", "bonds_angstrom": {"F232": 1.589, "O228": 1.605, "O189": 1.616, "Si113": 2.32}, "bond_angles_degrees": [102.0, 105.3, 106.3, 112.7, 113.9, 115.2], "iao_charge": 1.55, "iao_charge_in_the_clean_stack": 1.2}], "new_bonds_angstrom": {"Si122–F232": 1.59}, "largest_move_of_a_host_atom_angstrom": {"within 5 Å": 0.08, "beyond": 0.03}, "included_correction_for_periodic_images_eV": 0.0, "near_atoms_angstrom": {"Si122": [0.71, -0.04, -0.36], "F232": [-0.71, 0.04, 0.36], "O228": [1.51, 1.26, 0.13], "O189": [1.39, -1.42, 0.15], "Si113": [0.12, 0.0, -2.6], "O202": [-1.34, -1.85, 2.22], "O193": [-2.01, 2.18, -1.3], "Si154": [2.16, 2.68, -0.26], "O205": [-1.92, -2.49, -1.48], "Si157": [2.28, -2.65, -0.41], "Si118": [-1.12, 2.01, -2.67], "Si117": [-1.01, -2.05, -2.78], "O163": [-2.1, 0.88, 2.85], "Si130": [-2.4, -0.71, 2.66], "O175": [-3.52, -0.76, 1.47], "O226": [3.48, -2.02, -1.27], "O207": [-3.87, 1.73, 0.46], "O227": [3.52, 2.34, -1.08], "Si142": [-4.4, 0.21, 0.5]}}], "run_times": ["r²SCAN relaxation in our DFT code, 35 runs (230 to 232 atoms): 51 to 636 s each on 16 vCPUs (AMD EPYC, Intel Xeon).", "search of the defect's forms with the learned potential PET-MAD, 5 runs (230 to 232 atoms): 177 to 374 s each on 16 vCPUs (AMD EPYC, Intel Xeon).", "r²SCAN single point with a search for lower states in our DFT code, 10 runs (230 to 232 atoms): 101 to 263 s each on 16 vCPUs (AMD EPYC, Intel Xeon, Intel Xeon Platinum 8488C).", "r²SCAN rough single points on the proposed forms in our DFT code, 11 runs (230 to 232 atoms): 65 to 318 s each on 16 vCPUs (AMD EPYC, AMD EPYC 9755, Intel Xeon).", "HSE06 relaxation in our DFT code, 6 runs (231 to 232 atoms): 238 to 1,195 s each on 16 vCPUs (AMD EPYC, Intel Xeon).", "HSE06 single point with a search for lower states in our DFT code, 4 runs (230 to 231 atoms): 31 to 48 s each on one H200.", "HSE06 relaxation in our DFT code, 4 runs (230 atoms): 14 to 27 s each on one H200.", "HISS single point with a search for lower states in our DFT code, 4 runs (230 to 231 atoms): 48 to 81 s each on one H200.", "TASK single point with a search for lower states in our DFT code, 4 runs (230 to 231 atoms): 124 to 234 s each on 16 vCPUs (AMD EPYC).", "relaxations with a learned potential, and not DFT, 8 runs (231 to 232 atoms): 5 to 12 s each on one shared H100.", "HSE06 single point with a search for lower states in our DFT code, 4 runs (231 to 232 atoms): 484 to 1,806 s each on 32 vCPUs (AMD EPYC, Intel Xeon).", "HISS single point with a search for lower states in our DFT code (231 atoms): 1,757 s on 32 vCPUs (Intel Xeon)."]}